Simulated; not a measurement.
{"formula": "La7Rh4Pd", "space_group": "Cm", "property": "electric field gradients and quadrupole couplings", "method": {"name": "r²SCAN", "program": "our DFT code", "known_error": "In our tests on 74 crystals, 83 quadrupole couplings of various elements lay typically 10% from the measured ones, and within 25% four times in five, though small ones can be far off."}, "notes": ["The gradients are for atoms at rest. Vzz is the tensor's principal value of largest size. A coupling is the size of eQVzz/h, for the isotope's tabulated quadrupole moment Q (Stone, IAEA, INDC(NDS)-0833, 2021). A site's number counts its element's sites in the structure's order.", "The gradient at Pd is what is left of large parts that cancel. In our repeats of gradients over 0.3 × 10²¹ V/m² that passed our other checks, our DFT code's and VASP's sizes differed by over a quarter at 3 of 36 sites of Pd and 12 of 55 of Pt."], "caution": "Some of these results are doubtful; see the notes after them.", "structure": {"cell": {"a": 13.818, "b": 4.055, "c": 12.481, "beta": 104.77}, "sites": [["La", "2a", 0, 0, 0], ["La", "2a", 0.0795, 0, 0.3025], ["La", "2a", 0.2312, 0, 0.8588], ["La", "2a", 0.388, 0, 0.4087], ["La", "2a", 0.4821, 0, 0.7129], ["La", "2a", 0.6904, 0, 0.5656], ["La", "2a", 0.78, 0, 0.1431], ["Rh", "2a", 0.0428, 0, 0.5466], ["Rh", "2a", 0.43, 0, 0.1694], ["Rh", "2a", 0.6204, 0, 0.9298], ["Rh", "2a", 0.7339, 0, 0.3553], ["Pd", "2a", 0.8521, 0, 0.779]], "relaxed_in": "r²SCAN", "starting_structure": "a calculated one from the Alexandria database"}, "values": {"sites": {"La1": {"Vzz_1e21_V_per_m2": 6.24, "asymmetry": 0.04, "Vzz_axis": "towards a neighbouring Pd", "isotope": "139La", "quadrupole_coupling_size_MHz": 31.1, "highest_NQR_line_MHz": 6.66}, "La2": {"Vzz_1e21_V_per_m2": 6.54, "asymmetry": 0.32, "Vzz_axis": "towards a neighbouring Rh", "isotope": "139La", "quadrupole_coupling_size_MHz": 32.6, "highest_NQR_line_MHz": 6.91}, "La3": {"Vzz_1e21_V_per_m2": 5.31, "asymmetry": 0.52, "Vzz_axis": "at 80° to its shortest bond (to Rh)", "isotope": "139La", "quadrupole_coupling_size_MHz": 26.5, "highest_NQR_line_MHz": 5.51}, "La4": {"Vzz_1e21_V_per_m2": 6.43, "asymmetry": 0.4, "Vzz_axis": "towards a neighbouring Rh", "isotope": "139La", "quadrupole_coupling_size_MHz": 32.0, "highest_NQR_line_MHz": 6.75}, "La5": {"Vzz_1e21_V_per_m2": 7.49, "asymmetry": 0.18, "Vzz_axis": "towards a neighbouring Rh", "isotope": "139La", "quadrupole_coupling_size_MHz": 37.3, "highest_NQR_line_MHz": 7.97}, "La6": {"Vzz_1e21_V_per_m2": -3.38, "asymmetry": 0.28, "Vzz_axis": "at 48° to its shortest bond (to Rh)", "isotope": "139La", "quadrupole_coupling_size_MHz": 16.8, "highest_NQR_line_MHz": 3.58}, "La7": {"Vzz_1e21_V_per_m2": -3.43, "asymmetry": 0.04, "Vzz_axis": "at 46° to its shortest bond (to Rh)", "isotope": "139La", "quadrupole_coupling_size_MHz": 17.1, "highest_NQR_line_MHz": 3.66}, "Rh1": {"Vzz_1e21_V_per_m2": -8.31, "asymmetry": 0.44}, "Rh2": {"Vzz_1e21_V_per_m2": -7.41, "asymmetry": 0.46}, "Rh3": {"Vzz_1e21_V_per_m2": -2.76, "asymmetry": 0.18}, "Rh4": {"Vzz_1e21_V_per_m2": 3.81, "asymmetry": 0.04}, "Pd": {"Vzz_1e21_V_per_m2": 2.52, "asymmetry": 0.89, "isotope": "105Pd", "quadrupole_coupling_size_MHz": 40.2, "highest_NQR_line_MHz": 10.8}}}, "ground_state": {"method": "r²SCAN", "program": "our DFT code", "energy_above_hull_meV_per_atom": 34, "magnetic_order": "none"}, "notes_on_the_results": {"notes": ["At Rh1, Rh2, Rh3, Rh4 and Pd, a coarser mesh of k-points may change the gradient by up to a quarter, or by 0.04 × 10²¹ V/m² where it is small.", "Where the asymmetry is near 1, Vzz's sign and axis say little."]}, "run_times": {"this_property": ["Our DFT code, r²SCAN single point with electric field gradients, 2 runs (12 atoms): 31 s (288 k-points) and 45 s (640 k-points) on 16 vCPUs (AMD EPYC)."]}}